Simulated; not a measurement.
{"formula": "BN", "space_group": "F-43m", "property": "point defect", "of": {"defect": "Be on B's site"}, "method": {"name": "DD-RSH-CAM supercell at one k-point, with the atoms relaxed from where r²SCAN left them after a search in PBEsol, and corrected for its size, with r²SCAN's changes of energy in a larger supercell of 280 atoms", "program": "VASP 6.6.1, with our DFT code for the band gap and the permittivities, and pydefect 0.10.1 for the correction", "known_error": "Four deep acceptors' levels were 0.4 to 1.2 eV deeper than measured; those tests had no larger supercell and no relaxation in the hybrid."}, "notes": ["Charges from +1 to −1 were calculated, in a supercell of 128 atoms whose images lie 10.2 Å apart. There, at one mean-value k-point, away from Γ, VASP relaxed seven defect structures with PBEsol, and then, with r²SCAN, the best at each charge that the defect held. A relaxation stops, often at its first step in the second functional, once it is predicted to gain under 4 meV more in the first or 8 meV in the second, and that gain is counted. One that runs out of steps may have up to 50 meV left. The size correction (after Kumagai and Oba) uses a static permittivity of 6.9.", "Only the nearest neighbours are listed, so longer bonds may be left out.", "The remaining notes are on the crystal's structure and ground state.", "The measured crystal that matches it was made under high pressure, and may be only metastable at normal pressure.", "A real form can lie above another if it is made at high pressure or temperature. DFT can also misrank two forms, as r²SCAN puts rutile above anatase, and hcp Co above bcc.", "The gap in r²SCAN is typically 20 to 30% too narrow, by our tests."], "caution": "Some of these results are doubtful; see the notes after them.", "structure": {"cell": {"a": 3.61}, "sites": [["B", "4a", 0, 0, 0], ["N", "4c", 0.25, 0.25, 0.25]], "relaxed_in": "r²SCAN", "starting_structure": "a measured one from the Crystallography Open Database"}, "values": {"host_band_gap_eV": 6.56, "stable_charges": [0, -1], "further_charges_may_be_stable": true, "transition_levels": [{"charges": "0/-1", "above_valence_band_eV": 0.67, "below_conduction_band_eV": 5.89}], "capture_of_a_carrier": {"charge_before": 0, "captures": "electron", "zero_phonon_line_eV": 5.89, "relaxation_energy_eV": 0.3, "mean_phonon_energy_meV": 136, "huang_rhys_factor": 2.2, "classical_barrier_to_nonradiative_capture_eV": 25.88, "emission_peak_if_radiative_eV": 5.58, "emission_width_at_300_K_eV": 0.48}}, "measured": ["Measured on BN (cubic, F-43m): defect level above the valence band 0.23 eV (single crystal, for Be, 298 to 873 K, acceptor, activation energy from resistance slope, resistance vs temperature).", "Measured on BN (zinc blende, F-43m): defect level above the valence band 0.3 eV (for Be, acceptor, activation energy, electrical measurements).", "Measured on BN (cubic (zincblende), F-43m): defect level above the valence band 0.23 eV (single crystal, for Be, acceptor, activation energy from electrical properties).", "Measured on BN (cubic, F-43m): defect level above the valence band 0.23 eV (for Be, acceptor, activation energy)."], "ground_state": {"method": "r²SCAN", "program": "our DFT code", "energy_above_hull_meV_per_atom": 59, "magnetic_order": "none"}, "notes_on_the_results": {"notes": ["VASP then relaxed the perfect cell and four of the defect's structures in DD-RSH-CAM, on the same lattice. The perfect cell's atoms hardly moved. The valence-band top is the perfect cell's highest level, moved by r²SCAN's step from its k-point to the true top, and the gap of 6.6 eV is DD-RSH-CAM's by our DFT code. DD-RSH-CAM's share of exact exchange falls from 100% at short range to 22% at long range, which is the inverse of the crystal's electronic permittivity, and is half way between at 0.3 Å.", "With r²SCAN, VASP also relaxed the states that are stable or nearly so in a larger supercell, of 280 atoms whose images lie 13.0 Å apart, and corrected them likewise. That changed their energies by +0.12 eV at 0 and −0.04 eV at −1. DD-RSH-CAM wasn't run in that cell, and its energies at those charges are given the same changes. A still larger cell might move a level by up to as much again, either way.", "As the Fermi level rises through the gap, the defect's charge goes from 0 to −1. (0/−1) lies 0.67 eV above the valence-band top and 5.89 eV below the conduction-band bottom. No positive state was found to be stable in the gap (but no starting structure put a second hole into the first one's distortion).", "Counting from the valence-band top, the study from r²SCAN's energies, in HSE06's gap of 5.8 eV, has (0/−1) at 0.62 eV. That puts (0/−1) 5.17 eV below HSE06's conduction-band bottom. That study's energy at a charge of 0 isn't plain r²SCAN's, whose self-interaction tends to spread a carrier. The trapped hole's energy is taken from its orbital, as calculated in the same structure without that carrier.", "At a charge of −1, it has 4 N at 1.65 Å, where B had 4 N at 1.56 Å. At a charge of 0, with one unpaired electron and 38% of the atoms' spin on four N, it has 4 N at 1.62 to 1.69 Å, where B had 4 N at 1.56 Å.", "The defect's own relaxation in DD-RSH-CAM gained 0.02 eV at 0 and 0.00 eV at −1. With self-interaction taken out, the study in r²SCAN traps a hole 0.62 eV from the valence-band top, at a charge of 0. Methods can differ by half an eV or more on such a carrier, even on one structure.", "At a charge of 0 the defect can capture an electron from the conduction-band bottom, which frees 5.89 eV. The atoms then move, by 0.3 amu^½ Å in mass-weighted distance, and give 0.30 eV to phonons, so the emission peaks at 5.58 eV. Of that relaxation, 0.15 eV is the correction for the cell's size, mostly for the ions' polarisation beyond it. The motion and its forces are only those within the cell. By the forces that set off that motion, the phonons' mean energy is 136 meV, and so the Huang–Rhys factor is 2.2. That makes the band 0.48 eV wide at half its height in the cold, and 0.48 eV at 300 K. The two states' parabolas cross 25.9 eV up, which is the classical barrier to capture without light. Any error in DD-RSH-CAM's gap passes into these energies. Stiff modes rule the phonons' mean energy, so the Huang–Rhys factor is a lower bound. This hybrid's light wasn't checked against measurement.", "These further numbers aren't settled. A state at a charge of +1 isn't counted, since a carrier is held only weakly or loosely, and a distortion that wasn't calculated might trap it. If it is counted, then by DD-RSH-CAM's own states, at +1, 0 and −1, (+1/0) lies 0.40 eV above the valence-band top. The energy of so spread a hole depends on the cell. At its one k-point, the perfect crystal's highest filled level lies 0.12 eV below the valence-band top, and the hole gains up to 0.44 eV by exchange with itself.", "The remaining notes are on the crystal's structure and ground state.", "The crystal lies 59 meV per atom above another structure of this formula, a measured one (COD 9008997) in space group P6_3/mmc, whose strongest bonds, judged by their lengths, form layers."]}, "run_times": {"this_property": ["Our DFT code, r²SCAN DFPT permittivity and Born charges with their ground state (2 atoms, 9×9×9 k-mesh, 9×9×9 k-mesh for the density and further k-points of its own for the field's response): 4 s on 4 vCPUs (AMD EPYC).", "Our DFT code, RPA@r²SCAN dielectric matrix at one q-point with its ground state (2 atoms, 3×3×3 k-mesh, 106 empty bands, 150 eV screening cutoff): 1 s on 4 vCPUs (AMD EPYC).", "Our DFT code, DD-RSH-CAM single point (2 atoms, 432 k-points): 3 s on 16 vCPUs (AMD EPYC).", "Our DFT code, DD-RSH-CAM's screened stand-in single point with band energies (2 atoms, 432 k-points, bands at 1 k-point): 5 s on 16 vCPUs (AMD EPYC).", "Our DFT code, r²SCAN single point (2 atoms, 9×9×9 k-mesh): 5 s on 4 vCPUs (AMD EPYC).", "Our DFT code, HSE06 single point with band energies (2 atoms, 432 k-points, bands at 1 k-point): 8 s on 16 vCPUs (AMD EPYC).", "Our DFT code, r²SCAN single point with band energies (2 atoms, 11×11×11 k-mesh, bands at 4 k-points): 2 s on 4 vCPUs (Intel Xeon 6975P-C).", "Our DFT code, r²SCAN DFPT Γ-point phonons, permittivity and Born charges with their ground state (2 atoms, 9×9×9 k-mesh, 9×9×9 k-mesh for the density and further k-points of its own for the field's response): 5 s on 4 vCPUs (Intel Xeon 6975P-C).", "pydefect, finite-size charge corrections, 16 runs: 2 to 9 s each on 4 vCPUs, summing to 43 s.", "Its runs, timed or not, include those on the perfect crystal, and the semilocal search for the defect's structures."]}}